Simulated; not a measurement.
{"title": "Ga dissolved in PtAl₂", "series": ["Ga in intermetallic compounds, on a host atom's site", "Guests in PtAl₂, on the Al site", "Guests in PtAl₂, on the Pt site"], "method": "Plane-wave PAW DFT in our DFT code, in a neutral periodic cell of the ideal crystal, of fixed size, at 0 K, with no zero-point energy or spin–orbit coupling. The learned potential PET-OMat-S 1.0 proposed starting structures, and gives none of the values. r²SCAN relaxed them with quicker settings: a 2×2×2 k-mesh, a smearing of 0.2 eV, coarser grids, larger cores for a host's late metals, and plane waves that fade out around 390 eV. r²SCAN's energies are single points at those structures, on a 6×6×6 mesh (interpolated from a coarser one) with that cutoff at 570 eV and a search for lower electronic and magnetic states, and are extrapolated from a smearing of 0.1 eV to none. PBEsol, RPBE and optB86b-vdW gave single points on the coarse mesh, with spin only where r²SCAN has moments and with those structures stretched to each one's own lattice, and take r²SCAN's correction for the mesh.", "definitions": "A solution energy is that of putting one guest atom in the crystal, and is positive where that costs energy. The guest comes from orthorhombic (α) Ga. A removed host atom goes to a reservoir at either of two limits. Each is where the host meets that pure element (face-centred cubic Pt; face-centred cubic Al) or, if that comes first, where the other element's vacancies cost nothing. Each method has its own limits, which are named as in r²SCAN. These are outer bounds, which ignore antisites, the host's other compounds and any that the guest would form. A relaxation volume is by how much the defect would swell a free crystal, from the cell's pressure. The strain energy is roughly what that swelling would take off the solution energy, and hasn't been taken off. A route's highest saddle includes the making of any vacancy, and so is its activation energy in equilibrium, along its easiest direction. Routes and sites that aren't listed aren't compared, and may be lower.", "known_errors": "These solution energies haven't been checked against measurements. In compounds, activation energies were on average 51% off the measured ones, and 9 of 10 were too high. That misses our mark for the values. In tests, a final mesh 1.6 times as dense moved 9 solution energies by 0.03 eV on average (0.9% of their size, and 0.06 eV at most). Cells of twice the size moved 15 solution energies by 0.05 eV on average (1.4% of their size, and 0.19 eV at most). VASP in our DFT code's place moved 9 solution energies by 0.01 eV on average (0.3% of their size, and 0.03 eV at most).", "host": {"name": "PtAl₂", "structure": "fluorite", "space_group": "Fm-3m (225)", "r²SCAN lattice constants, Å": [5.906, 5.906, 5.906], "r²SCAN bulk modulus, GPa": 141, "supercell": "96 sites, at least 11.81 Å from their images", "formation energy, eV per atom": {"r²SCAN": -0.97, "PBEsol": -0.87, "RPBE": -0.88, "optB86b-vdW": -0.88}, "r²SCAN mean Bader charges, e": {"Pt": -4.03, "Al": 2.02}, "r²SCAN chemical potentials, in eV from the pure elements'": {"Pt-rich": {"Pt": 0.0, "Al": -1.45}, "Al-rich": {"Pt": -2.9, "Al": 0.0}}}, "sites": {"on the Pt site": {"solution energy, eV": {"against pure Pt": {"r²SCAN": 2.29, "PBEsol": 2.12, "RPBE": 2.23, "optB86b-vdW": 2.18}, "Pt-rich": {"r²SCAN": 2.29, "PBEsol": 2.12, "RPBE": 2.23, "optB86b-vdW": 2.18}, "Al-rich": {"r²SCAN": -0.61, "PBEsol": -0.48, "RPBE": -0.4, "optB86b-vdW": -0.47}}, "agreement": "r²SCAN, PBEsol, RPBE and optB86b-vdW put its value against pure Pt from 2.12 to 2.29 eV, a spread of 7% of r²SCAN's value.", "in r²SCAN": {"guest's nearest atoms' distances, Å": {"Al": [2.61, 2.61, 2.61, 2.61, 2.61, 2.61, 2.61, 2.61]}, "guest's Bader charge, e": -2.69, "guest's Bader volume, Å³": 31.4, "guest's moment, μB": 0.0, "relaxation volume, Å³": 2.1, "those distances in the perfect crystal, Å": {"Al": [2.56, 2.56, 2.56, 2.56, 2.56, 2.56, 2.56, 2.56]}, "guest's distance from the site, Å": 0.0, "largest move of a host atom, Å": 0.05, "strain energy of the fixed cell, eV": 0.0, "atoms around the guest (x y z from it, Å)": "Al -1.51 1.51 1.51; Al -1.51 -1.51 1.51; Al -1.51 -1.51 -1.51; Al 1.51 -1.51 -1.51; Al 1.51 1.51 -1.50; Al -1.51 1.51 -1.51; Al 1.51 -1.51 1.51; Al 1.51 1.51 1.51"}}, "on the Al site": {"solution energy, eV": {"against pure Al": {"r²SCAN": 0.47, "PBEsol": 0.4, "RPBE": 0.44, "optB86b-vdW": 0.48}, "Pt-rich": {"r²SCAN": -0.98, "PBEsol": -0.9, "RPBE": -0.87, "optB86b-vdW": -0.85}, "Al-rich": {"r²SCAN": 0.47, "PBEsol": 0.4, "RPBE": 0.44, "optB86b-vdW": 0.48}}, "agreement": "r²SCAN, PBEsol, RPBE and optB86b-vdW put its value against pure Al from 0.40 to 0.48 eV, a spread of 17% of r²SCAN's value.", "in r²SCAN": {"guest's nearest atoms' distances, Å": {"Pt": [2.58, 2.58, 2.58, 2.58], "Al": [2.95, 2.95, 2.95, 2.95, 2.95, 2.95]}, "guest's Bader charge, e": 0.54, "guest's Bader volume, Å³": 14.7, "guest's moment, μB": 0.0, "relaxation volume, Å³": 0.2, "those distances in the perfect crystal, Å": {"Pt": [2.56, 2.56, 2.56, 2.56], "Al": [2.95, 2.95, 2.95, 2.95, 2.95, 2.95]}, "guest's distance from the site, Å": 0.0, "largest move of a host atom, Å": 0.02, "strain energy of the fixed cell, eV": 0.0, "atoms around the guest (x y z from it, Å)": "Pt 1.49 1.49 1.49; Pt -1.49 -1.49 1.49; Pt 1.49 -1.49 -1.48; Pt -1.48 1.49 -1.49; Al -2.95 0.00 0.00; Al 0.00 0.00 -2.95; Al 0.00 -2.95 0.00; Al 0.00 2.95 0.00; Al 2.95 0.00 0.00; Al 0.00 0.00 2.95"}}}, "compared": {"Pt-rich": {"lowest of these sites": {"r²SCAN": "Al site", "PBEsol": "Al site", "RPBE": "Al site", "optB86b-vdW": "Al site"}, "each route's highest saddle over the guest on its lowest site, eV": {"by Al vacancies": {"r²SCAN": 1.99, "PBEsol": 2.1, "RPBE": 1.64, "optB86b-vdW": 1.88}}}, "Al-rich": {"lowest of these sites": {"r²SCAN": "Pt site", "PBEsol": "Pt site", "RPBE": "Pt site", "optB86b-vdW": "Pt site"}, "each route's highest saddle over the guest on its lowest site, eV": {"by Al vacancies": {"r²SCAN": 4.52, "PBEsol": 4.28, "RPBE": 3.81, "optB86b-vdW": 4.16}}}}, "run_times": ["r²SCAN relaxation of the perfect supercell, in our DFT code (96 atoms): 54 s on 16 vCPUs (Intel Xeon).", "r²SCAN single points at the full cutoff, on the fine mesh with a search for lower electronic states, and on the coarse mesh, in our DFT code, 3 runs (96 atoms): 28 to 35 s each on one H100.", "single points in PBEsol, RPBE, optB86b-vdW, in our DFT code, 3 runs (96 atoms): 11 to 12 s each on one H100.", "relaxations of a reference crystal or molecule in each functional, in our DFT code, 8 runs (1 to 8 atoms): 6 to 117 s each on 8 vCPUs (AMD EPYC, AMD EPYC 9755).", "a search for single sites' forms with the learned potential PET-OMat-S 1.0, which only proposes structures, 2 runs (96 atoms): 45 to 50 s each on 4 vCPUs (AMD EPYC).", "r²SCAN relaxations of one site, in our DFT code, 2 runs (96 atoms): 31 to 33 s each on 8 vCPUs (AMD EPYC 9755, Intel Xeon 6975P-C)."]}